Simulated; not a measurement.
{"material": "amorphous Sc₂O₃", "nominal_atomic_percent": {"O": 60.0, "Sc": 40.0}, "how_its_cells_were_made": "The learned potential PET-MAD-S 1.6 cooled 6 melts of about 100 atoms (starting temperature 3000 to 3700 K) at 81 to 620 K/ps, with its pressure corrected to DFT's, to 45% of their starting temperature, and then to 300 K in a few ps. VASP, in r²SCAN+rVV10 without spin, then relaxed each glass's atoms and volume at 0 K. Springs kept the hot anions from pairing. So fast a quench leaves more disorder than a real glass has, and the composition may really crystallise or unmix.", "cell": "Number 5 of 6. One cell's values scatter about the glass's.", "atoms_in_the_cell": {"O": 60, "Sc": 40}, "structure": {"method": "A learned potential's quench, last relaxed in r²SCAN+rVV10 by our DFT code.", "cubic_cell_side_angstrom": 10.626, "positions_angstrom": {"O": [[7.86, 4.69, 5.91], [2.18, 0.12, 3.75], [9.42, 3.25, 7.67], [4.56, 0.66, 3.63], [7.72, 1.85, 5.76], [3.89, 9.0, 1.15], [9.12, 1.38, 2.84], [8.68, 8.98, 0.26], [4.11, 8.76, 3.84], [9.29, 0.88, 10.39], [9.34, 9.76, 5.22], [2.59, 0.9, 6.7], [4.27, 3.47, 9.41], [9.47, 6.43, 0.83], [2.18, 2.87, 4.53], [9.64, 4.55, 3.74], [5.16, 1.03, 6.24], [2.18, 5.81, 10.31], [8.91, 7.69, 3.18], [7.11, 2.92, 3.1], [7.28, 4.71, 8.47], [7.03, 6.73, 10.41], [2.85, 8.78, 8.9], [6.71, 0.74, 0.87], [5.78, 9.43, 9.63], [6.25, 8.28, 1.96], [1.28, 2.3, 2.05], [3.92, 1.14, 0.96], [1.22, 8.26, 0.73], [1.03, 5.45, 1.99], [6.4, 3.51, 0.64], [3.47, 3.66, 1.65], [4.89, 9.09, 6.62], [1.37, 7.71, 3.66], [6.92, 10.47, 3.66], [4.77, 6.24, 8.56], [7.89, 10.0, 7.63], [10.59, 9.84, 2.29], [4.28, 0.83, 8.88], [5.39, 3.81, 6.74], [4.88, 5.91, 0.82], [6.78, 1.6, 8.78], [6.98, 7.29, 5.38], [4.73, 3.2, 4.03], [10.29, 6.02, 9.05], [0.14, 0.98, 7.65], [1.6, 0.5, 10.11], [7.96, 7.02, 7.85], [10.37, 1.88, 5.06], [2.16, 8.86, 6.28], [9.42, 3.46, 0.23], [1.26, 3.43, 9.62], [9.79, 6.79, 5.96], [2.05, 6.47, 7.6], [2.66, 3.65, 7.04], [4.51, 6.34, 5.85], [4.1, 5.67, 3.36], [1.71, 5.34, 4.96], [6.84, 5.78, 3.12], [0.03, 8.9, 8.89]], "Sc": [[0.93, 4.2, 3.53], [1.28, 2.33, 6.33], [4.13, 2.3, 7.47], [6.06, 1.63, 4.49], [9.17, 5.3, 7.49], [10.6, 9.92, 0.18], [10.19, 2.32, 9.28], [2.35, 2.38, 0.32], [3.06, 5.59, 1.56], [7.65, 10.43, 9.93], [5.41, 1.95, 10.34], [1.17, 7.12, 5.6], [3.62, 4.55, 5.19], [5.58, 4.27, 2.48], [8.43, 6.02, 4.48], [6.23, 5.81, 6.92], [8.33, 8.33, 6.42], [7.67, 6.93, 1.7], [8.72, 2.88, 4.31], [5.3, 7.17, 4.07], [5.9, 5.0, 9.91], [2.88, 4.87, 8.67], [3.28, 2.05, 3.06], [0.1, 4.94, 0.17], [9.17, 0.65, 6.46], [5.8, 10.41, 7.75], [3.72, 7.65, 7.34], [8.7, 9.78, 3.3], [0.43, 0.97, 3.28], [7.23, 3.04, 7.37], [0.07, 7.41, 2.17], [8.11, 2.27, 1.29], [1.36, 7.42, 9.37], [3.45, 10.21, 10.22], [3.68, 10.22, 5.34], [5.31, 7.81, 0.15], [2.44, 9.06, 2.7], [8.83, 7.37, 9.66], [5.49, 10.15, 2.27], [1.52, 10.09, 7.83]]}}, "density": {"method": "The volume that VASP's r²SCAN+rVV10 gave after the learned potential's quench.", "known_error": "It was 4% from the measured density (root mean square) in 45 oxide glasses and dense films.", "g_per_cm3": 3.82}, "thermal_conductivity": {"method": "Calculated by the harmonic theory of Allen and Feldman, in r²SCAN+rVV10 without spin, by our plane-wave PAW DFT code. That relaxed the cell's atoms again at its volume, to 0.003 eV/Å, and found its force constants by perturbation theory, at 500 eV and Γ. They were interpolated to 4×4×4 wavevectors, with the long-ranged forces of the Born charges. A mode's diffusivity sums its couplings to the others by the heat flux, and we gave that sum's delta function a Gaussian's standard deviation of 1.2 meV, which is four spacings of the lower half of the modes. The modes have Bose–Einstein statistics, and the structure is frozen at every temperature. Anharmonicity, the long free paths of sound waves, any electrons' heat and a film's interfaces are left out.", "known_error": "It usually reads low, and it failed its check on films. For about 55 bulk oxide glasses at room temperature, it gave a median 0.8 of the measured value, and 0.65 to 1.1 for eight in ten. About a quarter of those were measured as diffusivities, which we multiplied by our own heat capacities. For 19 oxide and nitride films the median was 0.8 too, but that range was 0.5 to 1.6, and it predicted the changes between one laboratory's films no better than assuming none. In–Zn and In–Ga–Zn oxides read 0.45 to 0.75, and no oxide of Hf or Zr could be checked. Other temperatures are nearly unchecked, and the cold values can be much lower still, as Si₃N₄'s was at 100 K.", "at_300_k_w_per_m_k": 1.35, "along_x_y_and_z_at_300_k_w_per_m_k": [1.4, 1.4, 1.25], "by_temperature_w_per_m_k": {"100 K": 0.6, "150 K": 0.901, "200 K": 1.11, "250 K": 1.25, "300 K": 1.35, "400 K": 1.47, "500 K": 1.53, "600 K": 1.56}}, "dielectric_response": {"method": "Perturbation theory in r²SCAN+rVV10 by our DFT code, on a shifted 2×2×2 mesh, with the ions' part from the harmonic modes at Γ. One soft mode can dominate that part in a cell.", "known_error": "These weren't themselves checked against measurements. In 356 oxide cells both constants were a median 2% above those of a method in VASP, whose static constant erred by about 25% against measured oxides. That one was 1.6 to 1.8 times too high for five of nine films with much La or Zr, and only 0.4 to 0.6 of the four highest measured constants, those of Nb₂O₅, SrTa₂O₆, LaLuO₃ and a bismuth borate.", "electronic_dielectric_constant": 4.34, "static_dielectric_constant": 19.8, "mean_born_charges_e": {"O": -2.49, "Sc": 3.73}}, "notes_on_the_results": {"remarks": ["5 of the 6 melts showed Bragg peaks at first, and ended amorphous only when cooled again, faster."]}, "run_times": ["r²SCAN+rVV10 relaxation, perturbation theory with a field and Allen–Feldman sums in our DFT code (100 atoms): 620 s on 16 vCPUs (AMD EPYC)."]}